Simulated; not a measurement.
{"formula": "MgZnSe2", "space_group": "P-4m2", "property": "a dopant's or impurity's charge states, levels and formation energy", "of": {"defect": "Ca on Mg's site"}, "series": ["Guests on Mg's site in MgZnSe2 (P-4m2)", "Ca on Mg's site in different crystals"], "results": {"r²SCAN+rVV10": {"method": {"name": "r²SCAN+rVV10 supercell at one k-point, searched from several starting structures in PBEsol, corrected for its size, and set against HSE06's band edges, with the energies of the states that are stable or nearly so from a larger supercell of 96 atoms", "program": "VASP 6.6.1 for the supercells and the alignment of the band edges, and our DFT code for the host's permittivities, gap in HSE06 and competing phases, with our own scripts for the search, the relaxations and the size correction", "known_error": "As it's run here, against 16 measured levels of s and p elements on a site (12 in Si or Ge), this method was 0.09 eV off on average, or 7% of the gap (34% at worst), where guessing mid-gap is 31% off. That passed our mark. It gave no value for 2 more. The tests of the method as it's run here weren't blind: the calculation, and our rules for which values count, were refined after results on those cases had been seen, though nothing was fitted to them. Formation energies were checked only for 8 interstitial 3d metals in Si, and were 0.43 eV (16%) from measured ones on average, and mostly too low.", "formation_energies": "They are VASP's, all lowered by 0.04 eV, which is our DFT code's difference from it on single points at a charge of 0, each with its own elements. That is because VASP's PAW files here are lighter."}, "values": {"host_band_gap_in_HSE06_eV": 2.94, "stable_charges": [0], "transition_levels": [], "formation_energy_with_fermi_level_at_valence_band_top_eV": {"+2": 1.41, "+1": 1.97, "0": 1.08}, "formation_energy_with_fermi_level_in_mid_gap_eV": 1.08, "growth_for_these_energies": {"favours_the_defect": "most", "chemical_potentials_from_elements_at_0_K_eV": {"Ca": -4.58, "Mg": -2.88}, "in_equilibrium_with": ["the phases into which the crystal would decompose, in its place", "solid MgSe from the Materials Project", "solid CaSe from the Materials Project"]}}, "bader_charges": {"method": "Bader's partition of r²SCAN+rVV10's density in our DFT code, on VASP's structures and spins, in units of e. They are usually much smaller than formal charges.", "by_the_cell's_charge": {"0": {"guest": 1.48, "atom_that_it_replaces": 1.65, "nearest_neighbours": [{"element": "Se", "count": 4, "mean_charge": -1.2, "in_the_perfect_crystal": -1.25}]}}}, "second_code": {"method": "Our DFT code repeated the stable states in r²SCAN+rVV10 as single points on VASP's structures and spins, with its own PAW files and its own energies of the elements. It then searched each for a lower electronic state, with the spin free and the atoms held. The structures, the band edges, any change in a larger supercell and any hydrogen-like estimate are taken from the first calculation, so those aren't checked.", "formation_energy_from_the_elements_in_mid_gap": {"VASP_eV": -0.58, "dft_eV": -0.62, "difference_as_percent": -6.9}, "search_by_charge": {"0": "It found no state more than 0.05 eV lower."}}}, "HSE06": {"method": {"name": "HSE06 supercell at one k-point, with the atoms relaxed from where r²SCAN+rVV10 left them after a search in PBEsol, and corrected for its size, with r²SCAN+rVV10's changes of energy in a larger supercell of 96 atoms", "program": "Our DFT code, after the semilocal runs in VASP 6.6.1, with our own scripts for the search, the relaxations and the size correction", "known_error": "As it's run here, against 18 measured levels of s and p elements on a site (13 in Si or Ge), this method was 0.08 eV off on average, or 9% of the gap (36% at worst), and mostly too high, where guessing mid-gap is 32% off. That passed our mark. The tests of the method as it's run here weren't blind: the calculation, and our rules for which values count, were refined after results on those cases had been seen, though nothing was fitted to them."}, "values": {"host_band_gap_eV": 2.94, "stable_charges": [0], "transition_levels": []}}, "DD-RSH-CAM": {"method": {"name": "DD-RSH-CAM supercell at one k-point, with the atoms relaxed from where r²SCAN+rVV10 left them after a search in PBEsol, and corrected for its size, with r²SCAN+rVV10's changes of energy in a larger supercell of 96 atoms", "program": "Our DFT code, after the semilocal runs in VASP 6.6.1, with our own scripts for the search, the relaxations and the size correction", "known_error": "As it's run here, against 16 measured levels of s and p elements on a site (13 in Si or Ge), this method was 0.10 eV off on average, or 10% of the gap (42% at worst), and mostly too high, where guessing mid-gap is 31% off. That passed our mark. It gave no value for 2 more. The tests of the method as it's run here weren't blind: the calculation, and our rules for which values count, were refined after results on those cases had been seen, though nothing was fitted to them."}, "values": {"host_band_gap_eV": 3.75, "stable_charges": [2, 0], "transition_levels": [{"charges": "+2/0", "above_valence_band_eV": 0.24, "below_conduction_band_eV": 3.51}]}}}, "agreement": "The functionals r²SCAN+rVV10, HSE06 and DD-RSH-CAM disagree on whether this defect can turn positive (a donor level): in r²SCAN+rVV10 and HSE06 it is stable at a charge of 0; in DD-RSH-CAM at +2 and 0. A level counts here however deep it is, and needn't dope the crystal. No level has a value in two of them. These results aren't independent: the hybrids start from r²SCAN+rVV10's structures and spins, or from each other's, and try no other charge, and r²SCAN+rVV10 takes HSE06's band edges.", "formation_energy_from_the_elements_in_mid_gap": {"about": "The guest comes from its element at 0 K, and any atom that it replaces returns to its own, so no compound limits their chemical potentials. The Fermi level is in the middle of HSE06's gap, and each method has its own lowest charge there. The elements have r²SCAN's structures and magnetic orders in each method, but for weak moments and moves worth under 0.05 eV, and any change that r²SCAN found in a larger supercell is added in each. Unless it's noted otherwise, the r²SCAN and rev-vdW-DF2 values are VASP's, shifted by our DFT code's difference from it on single points in r²SCAN. The HSE06 value comes from the same code and supercells as its levels, with no dispersion forces. The rev-vdW-DF2 value comes from single points in VASP on r²SCAN's structures and spins, at each charge within 0.5 eV of the lowest in r²SCAN. HSE06's and rev-vdW-DF2's formation energies haven't been checked against measurements.", "r²SCAN+rVV10": {"program": "VASP, shifted towards our DFT code", "charge": 0, "energy_eV": -0.62}, "HSE06": {"program": "our DFT code", "charge": 0, "energy_eV": -0.52, "by_charge_with_fermi_level_at_valence_band_top_eV": {"0": -0.52}}, "rev-vdW-DF2": {"program": "VASP, shifted towards our DFT code", "charge": 0, "energy_eV": -0.48}, "agreement": {"on_the_sign": "they agree", "spread_eV": 0.14, "spread_as_percent_of_the_mean_size": 26}}, "explaining_quantities": {"about": "These are for the first supercell, and the charges that came out stable, except those whose energy is only an estimate. Each functional relaxes from the last one's structure, and stops once it's predicted to gain under 8 meV more (16 in r²SCAN, after its first step), so distances may be a few hundredths of an Å off its own minimum, or still the last one's. One k-point can split bonds that should be equal, by as much as 6% for a soft centre in a narrow gap, and so a splitting of that size doesn't show a real distortion. A guest's move off its site may be false too. Orbitals are Kohn–Sham ones at the supercell's one k-point, which misses the band edges, and count from that functional's own valence-band top with no correction for the cell's charge, so they aren't transition levels. The nearest atoms needn't all be bonded.", "host_band_edges_on_r²SCAN+rVV10's_structure_with_the_mean_potentials_aligned": {"r²SCAN+rVV10": {"valence_band_top_eV": 0.0, "conduction_band_bottom_eV": 2.42}, "HSE06": {"valence_band_top_eV": -0.35, "conduction_band_bottom_eV": 2.6}}, "host_static_permittivity_in_r²SCAN_principal_values": [7.8, 8.1, 8.1], "r²SCAN+rVV10": {"moments_and_shares": "within VASP's atomic spheres", "nearest_atoms_of_the_replaced_atom_Å": {"Se": [2.55, 2.55, 2.55, 2.55]}, "by_charge": {"0": {"nearest_atoms_Å": {"Se": [2.77, 2.77, 2.77, 2.78]}, "guest_off_its_site_Å": 0.01, "largest_move_of_a_host_atom_Å": 0.23, "the_cell's_moment_μB": 0, "highest_filled_orbital": {"eV": -0.17, "percent_on_the_guest": 2}, "lowest_empty_orbital": {"eV": 3.37, "percent_on_the_guest": 1}}}}, "HSE06": {"moments_and_shares": "Hirshfeld's and Voronoi's, in our DFT code", "nearest_atoms_of_the_replaced_atom_Å": {"Se": [2.54, 2.54, 2.54, 2.54]}, "by_charge": {"0": {"nearest_atoms_Å": {"Se": [2.75, 2.75, 2.75, 2.75]}, "guest_off_its_site_Å": 0.01, "largest_move_of_a_host_atom_Å": 0.21, "the_cell's_moment_μB": 0, "highest_filled_orbital": {"eV": -0.22, "percent_on_the_guest": 2}, "lowest_empty_orbital": {"eV": 3.96, "percent_on_the_guest": 2}}}}, "DD-RSH-CAM": {"moments_and_shares": "Hirshfeld's and Voronoi's, in our DFT code", "nearest_atoms_of_the_replaced_atom_Å": {"Se": [2.54, 2.54, 2.54, 2.54]}, "by_charge": {"+2": {"nearest_atoms_Å": {"Se": [2.76, 2.77, 2.8, 3.11, 3.13, 3.36], "Zn": [3.04, 3.27], "Mg": [3.21]}, "guest_off_its_site_Å": 1.92, "largest_move_of_a_host_atom_Å": 1.01, "the_cell's_moment_μB": 0, "highest_filled_orbital": {"eV": -0.08, "percent_on_the_guest": 2}, "lowest_empty_orbital": {"eV": 3.47, "percent_on_the_guest": 3}}, "0": {"nearest_atoms_Å": {"Se": [2.72, 2.72, 2.72, 2.73]}, "guest_off_its_site_Å": 0.01, "largest_move_of_a_host_atom_Å": 0.2, "the_cell's_moment_μB": 0, "highest_filled_orbital": {"eV": -0.23, "percent_on_the_guest": 2}, "lowest_empty_orbital": {"eV": 4.77, "percent_on_the_guest": 2}}}}}, "structure": {"host": {"relaxed_in": "r²SCAN+rVV10", "relaxed_by": "our DFT code", "cell": {"a": 4.081, "c": 5.816}, "sites": [["Mg", "1a", 0, 0, 0], ["Zn", "1c", 0.5, 0.5, 0.5], ["Se", "2g", 0, 0.5, 0.2628]], "starting_structure": "an ordered model of a disordered alloy, made by putting other elements into a structure from the Materials Project or the Crystallography Open Database and relaxing it with the learned potential PET-OMat"}, "defect_in_r²SCAN+rVV10": {"supercell_vectors_Å": [[-4.081, -8.161, -5.816], [4.081, -8.161, 5.816], [-8.161, 4.081, 5.816]], "the_16_nearest_atoms_from_the_guest_by_charge_Å": {"0": [["Se", 0.01, 2.22, 1.66], ["Se", -0.01, -2.21, 1.67], ["Se", -2.21, -0.01, -1.67], ["Se", 2.22, 0.0, -1.67], ["Mg", 0.02, -4.1, 0.0], ["Mg", 0.0, 4.11, -0.01], ["Mg", 4.12, 0.01, 0.01], ["Mg", -4.14, -0.02, -0.03], ["Zn", -2.06, 2.08, 2.94], ["Zn", 2.07, -2.08, 2.95], ["Zn", -2.07, -2.07, 2.97], ["Zn", 2.08, -2.07, -2.97], ["Zn", -2.08, 2.06, -2.97], ["Zn", -2.08, -2.07, -2.97], ["Zn", 2.07, 2.08, 2.96], ["Zn", 2.07, 2.07, -2.98]]}}}, "notes": {"on all the methods": ["Charges from +4 to −2 were calculated, in a supercell of 48 atoms whose images lie 10.8 Å apart. There, at one mean-value k-point, away from Γ, VASP relaxed 47 defect structures with PBEsol, and then, with r²SCAN+rVV10, the best at each charge that the defect held. A relaxation stops, often at its first step in the second functional, once it is predicted to gain under 4 meV more in the first or 8 meV in the second (16 after its first step), and that gain is counted. One that runs out of steps may have up to 50 meV left. The size correction (after Kumagai and Oba) uses a static permittivity of 7.8 to 8.1 by axis. Of the structures in PBEsol, 16 began from random distortions, at charges of +2 and 0, and twelve of these came to no usable end. Where PBEsol left other forms near the best there, the lowest few were relaxed in r²SCAN+rVV10 too. Last, six in PBEsol began from the best structure of a nearby charge. That stage found no clearly lower state that is counted.", "An electron that might trap itself beside it wasn't sought.", "Only the nearest neighbours are listed, so longer bonds may be left out.", "Every value leaves out spin–orbit coupling, which in r²SCAN+rVV10 narrows the host's gap by 0.12 eV (5%).", "The host was relaxed with its symmetry kept. On a coarser k-mesh that both codes took, VASP's gap with the supercell's PAW files differs from our DFT code's in HSE06 by −0.015 eV (−0.5%), and in DD-RSH-CAM by −0.023 eV (−0.6%).", "DD-RSH-CAM's share of exact exchange comes from the electronic permittivity in r²SCAN, and wasn't made self-consistent. Fitted to the screening in the random-phase approximation on r²SCAN's bands, its inverse range is 1.19 Å⁻¹.", "The search can still miss a lower structure. In 91 settled defects of a random sample, twelve further random starting structures at each charge that they held lowered the least energy at some Fermi level by over 0.1 eV in 11, in r²SCAN's first supercell. The median of those falls was 0.4 eV (17% of the gap), and the largest 1.9 eV. Counting unstable charges too, 27 of 424 states fell by over 0.1 eV. This record's values include no such further random structures.", "To scale any error here, 0.1 eV is 3.4% of this crystal's gap in HSE06. The tests and other runs of ours that the methods' notes cite mostly used earlier builds of the programs."], "on r²SCAN+rVV10": ["Aligned by the mean electrostatic potential, HSE06's valence-band top lies 0.35 eV below r²SCAN+rVV10's, and its conduction-band bottom 0.18 eV above r²SCAN+rVV10's, whose gap is 2.42 eV with the supercell's settings. Unless it is said below, a deep level stays put while those edges move, so its depth changes by that edge's shift.", "With r²SCAN+rVV10, VASP also relaxed the states that are stable or nearly so in a larger supercell, of 96 atoms whose images lie 14.2 Å apart, and corrected them likewise. That changed their energies by +0.04 eV at +1 with the hole trapped and 0.00 eV at 0. In the larger cell the hole gains nothing by trapping itself. The results include those changes, while the structures are the first cell's. Any other charge takes the change of the nearest one that was repeated without a trapped carrier. Counting from the valence-band top, the first cell alone gave (+1/0) at 0.01 eV.", "The defect is neutral at every Fermi level, with no level in the gap. No positive state was found to be stable in the gap (though the crossing (+2/0) lies only 0.16 eV inside the valence band).", "At a charge of 0, it has 4 Se at 2.77 Å, where Mg had 4 Se at 2.55 Å.", "At a charge of +2 it or the atoms near it can rearrange, but the best such structure that was found misses being stable by 0.33 eV where it comes nearest: it has 6 Se at 2.79 to 3.40 Å, 2 Zn at 3.01 to 3.22 Å and 1 Mg at 3.22 Å, where Mg had 4 Se at 2.55 Å (of which 1 Se is now 3.76 Å away), and lies 1.9 Å off the site, and 2 Se atoms have moved 0.9 to 1.0 Å off their sites, and two Se have formed a bond of 2.42 Å.", "These energies put the crystal 29 meV per atom above its competing phases of other formulas, which is within the functional's error, so it is taken as level with them, which narrows the chemical potentials' range or fixes them.", "With the Fermi level at the valence-band top, the formation energy is 2.38 eV at a charge of +3. By these runs that charge is never stable, and in a larger cell the defect may not keep it.", "HSE06 often makes so wide a gap too narrow, by a few tenths of an eV or, in the widest, by over 2 eV, so levels may lie further from one edge or both than is given, and one just inside the true gap may be missed. The edges' error also passes into the formation energies of charged states, and of those with a shallow or localised carrier.", "The chemical potentials rest on energies at 0 K in r²SCAN+rVV10, by our DFT code, of the elements, the host and any competing phases, each relaxed within its symmetry and searched for lower magnetic states in small cells. Those phases were picked from lists of known and predicted crystals by earlier calculations and learned potentials' estimates, so one may have been missed. Unmeasured cells that seem to be only the host with a little of the guest weren't counted.", "The formation energy depends only on the difference between the two chemical potentials, and other pairs may give the same."], "on HSE06": ["Our DFT code then relaxed the perfect cell and five of the defect's structures in HSE06, on the same lattice but without dispersion forces. The perfect cell's atoms moved by up to 0.01 Å, which gained 0.00 eV, and the defect's structures were given the same moves beforehand. The valence-band top and the gap of 2.94 eV are HSE06's by our DFT code for the crystal's own cell, whose atoms were relaxed likewise, but on a k-mesh and with its symmetry kept. That hardly changed the gap.", "At each structure's end our DFT code searched for a lower electronic state, with the net spin free. The atoms were held in that search, so it can miss a state that is lower only once they have moved. For the states that count it found none more than 0.03 eV lower.", "With r²SCAN+rVV10, VASP also relaxed the states that are stable or nearly so in a larger supercell, of 96 atoms whose images lie 14.2 Å apart, and corrected them likewise. That changed their energies by +0.04 eV at +1 and 0.00 eV at 0. In the larger cell the hole gains nothing by trapping itself. HSE06 wasn't run in that cell, and its energies at those charges are given the same changes. Any other charge takes the change of the nearest one that was repeated without a trapped carrier. Where its own hole is spread and not trapped, that state takes the change of the one without it.", "The defect is neutral at every Fermi level, with no level found in the gap. No positive state was found to be stable in the gap (though the crossing (+2/0) lies only 0.09 eV inside the valence band). No negative state was found to be stable in the gap.", "Counting from the valence-band top, the study from r²SCAN+rVV10's energies, in the same gap, has no level in the gap.", "At a charge of 0, it has 4 Se at 2.75 Å, where Mg had 4 Se at 2.55 Å.", "At a charge of +2 it can rearrange, but the best such structure that was found misses being stable by 0.18 eV where it comes nearest: it has 5 Se at 2.77 to 3.13 Å, 2 Zn at 3.02 to 3.24 Å and 1 Mg at 3.22 Å, where Mg had 4 Se at 2.55 Å (of which 1 Se is now 3.73 Å away), and lies 1.9 Å off the site, and 2 Se atoms have moved 0.9 to 1.0 Å off their sites, and two Se have formed a bond of 2.38 Å.", "The defect's own relaxation in HSE06 gained 0.05 eV at +3, 0.02 eV at +2, 0.02 eV at +1 and 0.01 eV at 0.", "HSE06 often makes so wide a gap too narrow, by a few tenths of an eV or, in the widest, by over 2 eV, so levels may lie further from one edge or both than is given, and one just inside the true gap may be missed."], "on DD-RSH-CAM": ["Our DFT code then relaxed the perfect cell and five of the defect's structures in DD-RSH-CAM, on the same lattice but without dispersion forces. The perfect cell's atoms moved by up to 0.02 Å, which gained 0.04 eV, and the defect's structures were given the same moves beforehand. The valence-band top and the gap of 3.75 eV are DD-RSH-CAM's by our DFT code for the crystal's own cell, whose atoms were relaxed likewise, but on a k-mesh and with its symmetry kept. That widened the gap by 0.01 eV. DD-RSH-CAM's share of exact exchange falls from 100% at short range to 19% at long range, which is the inverse of the crystal's electronic permittivity, and is half way between at 0.4 Å.", "At each structure's end our DFT code searched for a lower electronic state, with the net spin free. The atoms were held in that search, so it can miss a state that is lower only once they have moved. For the states that count it found none more than 0.03 eV lower.", "With r²SCAN+rVV10, VASP also relaxed the states that are stable or nearly so in a larger supercell, of 96 atoms whose images lie 14.2 Å apart, and corrected them likewise. That changed their energies by +0.04 eV at +1 and 0.00 eV at 0. In the larger cell the hole gains nothing by trapping itself. DD-RSH-CAM wasn't run in that cell, and its energies at those charges are given the same changes. Any other charge takes the change of the nearest one that was repeated without a trapped carrier. Where its own hole is spread and not trapped, that state takes the change of the one without it.", "As the Fermi level rises through the gap, the defect's charge goes from +2 to 0. (+2/0) lies 0.24 eV above the valence-band top and 3.51 eV below the conduction-band bottom. It takes more than one electron at once (negative U), and there the charge +1 lies 0.25 eV higher. No negative state was found to be stable in the gap.", "Counting from the valence-band top, the study from r²SCAN+rVV10's energies, in HSE06's gap of 2.9 eV, has no level in the gap.", "At a charge of 0, it has 4 Se at 2.72 Å, where Mg had 4 Se at 2.54 Å. At a charge of +2, it has 6 Se at 2.76 to 3.36 Å, 2 Zn at 3.04 to 3.27 Å and 1 Mg at 3.21 Å, where Mg had 4 Se at 2.54 Å (of which 1 Se is now 3.73 Å away), and lies 1.9 Å off the site, and 2 Se atoms have moved 0.9 to 1.0 Å off their sites, and two Se have formed a bond of 2.37 Å.", "The defect's own relaxation in DD-RSH-CAM gained 0.12 eV at +3, 0.03 eV at +2, 0.00 eV at +1 and 0.01 eV at 0.", "The following capture's numbers are only for information, and aren't settled, since one of its two states isn't counted as stable. At a charge of +2 the defect can capture an electron from the conduction-band bottom, which frees 3.26 eV. Its luminescence isn't settled, since a carrier has a wide orbital, which in so small a cell gains too much by exchange with itself, so these numbers are only for information. The atoms then rearrange, by 21.4 amu^½ Å in mass-weighted distance, and give 2.22 eV to phonons, so the emission peaks at 1.05 eV. Of that relaxation, 0.08 eV is the correction for the cell's size, mostly for the ions' polarisation beyond it. The motion and its forces are only those within the cell. An atom moves by 1.5 Å or more, even to the nearest copy of the final structure. Any error in DD-RSH-CAM's gap passes into these energies. So this capture's relaxation may include a step from one well to another, which one pair of parabolas doesn't describe, and no phonon energy, Huang–Rhys factor, barrier or width is given. This capture is at the level (+2/+1), 0.49 eV above the valence-band top and 3.26 eV below the conduction-band bottom. That isn't among the levels above, since the state at a charge of +1 misses being stable by 0.25 eV where it comes nearest. In that state, with one unpaired electron and 40% of the atoms' spin on one Se, it has 4 Se at 2.74 to 2.86 Å, where Mg had 4 Se at 2.54 Å.", "That near the valence-band top, and at so high a charge, (+2/0) may not lie in the gap at all, given the error of the correction for the cell's size.", "This Ca has no valence electron left to give once the defect's charge is 0, so at +2 the further holes are on the host's atoms."]}, "run_times": ["HSE06 single point, with a search for lower states, in our DFT code (48 atoms): 129 s on 8 vCPUs (AMD EPYC).", "HSE06 relaxation, with a search for lower states, in our DFT code, 6 runs (48 atoms): 86 to 614 s each on 8 vCPUs (AMD EPYC, Intel Xeon).", "HSE06 band edges of the host in our DFT code (4 atoms): 5 s on 16 vCPUs (AMD EPYC).", "HSE06 relaxation of the host's own cell in our DFT code (4 atoms): 27 s on 8 vCPUs (Intel Xeon).", "HSE06 band edges of the host in our DFT code (4 atoms): 19 s on 8 vCPUs (Intel Xeon).", "DD-RSH-CAM single point, with a search for lower states, in our DFT code, 2 runs (48 atoms): 221 to 281 s each on 8 vCPUs (AMD EPYC).", "DD-RSH-CAM relaxation, with a search for lower states, in our DFT code, 7 runs (48 atoms): 173 to 1,220 s each on 8 vCPUs (AMD EPYC, Intel Xeon).", "DD-RSH-CAM band edges of the host in our DFT code (4 atoms): 6 s on 16 vCPUs (AMD EPYC).", "DD-RSH-CAM relaxation of the host's own cell in our DFT code (4 atoms): 16 s on 8 vCPUs (Intel Xeon).", "DD-RSH-CAM band edges of the host in our DFT code (4 atoms): 14 s on 8 vCPUs (Intel Xeon).", "HSE06 single point of a reference in our DFT code, 2 runs (1 to 2 atoms): 12 to 17 s each on 8 vCPUs (AMD EPYC).", "r²SCAN+rVV10 single point, with a search for lower states, in our DFT code, 2 runs (48 atoms): 35 to 41 s each on 8 vCPUs (AMD EPYC).", "r²SCAN+rVV10 single point of a reference in our DFT code, 2 runs (1 to 2 atoms): 4 to 5 s each on 8 vCPUs (AMD EPYC, Intel Xeon)."]}